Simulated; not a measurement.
{"formula": "YAu3", "space_group": "Pmmn", "property": "the formation energy and the cohesive energy", "method": {"name": "the RPA on formation and cohesion, starting from the crystal as relaxed in r²SCAN", "program": "VASP 6.6.1", "as_run": ["VASP calculated the energy by the RPA, with exact exchange, on r²SCAN's orbitals, for the structure that r²SCAN relaxed, and moved no atom."], "by_quantity": ["formation energy, cohesive energy: RPA"], "in_general": "Exact exchange plus correlation in the random-phase approximation (RPA), on r²SCAN's orbitals, for the relaxed crystal, its elements and most free atoms, without vibrations. It takes metals and magnets. In our tests it missed 41 measured formation enthalpies by 0.05 eV per atom on average, and r²SCAN by 0.07. Twelve light insulators' cohesive energies were 0.1 to 0.4 eV per atom below the measurements in Goldzak et al. (2022). VASP gives the exchange and correlation energies. In a second check, our DFT code repeats them for the crystal and most elements, but no free atom. Our own scripts combine and extrapolate runs with several cutoffs, k-meshes, boxes and frozen cores.", "caveats": ["The error is judged from the changes with the k-mesh and from tests against a second program. The cohesive energy's error also has an allowance for the free atoms, which is largest, and partly a guess, for an open d shell. Both errors leave out the RPA's own error.", "The RPA's orbitals, r²SCAN's and not PBEsol's, were chosen here partly because they matched measured energies and volumes slightly better, in tests that may have included this crystal."]}, "notes": ["VASP calculated the energy by the RPA, with exact exchange, on r²SCAN's orbitals, for the structure that r²SCAN relaxed, and moved no atom.", "The error is judged from the changes with the k-mesh and from tests against a second program. The cohesive energy's error also has an allowance for the free atoms, which is largest, and partly a guess, for an open d shell. Both errors leave out the RPA's own error. Between two forms of one formula the elements cancel, which usually leaves an error of 0.01 to 0.025 eV per atom. The calculations went as far as 48 k-points for YAu₃, with reduced cutoffs on the finest mesh."], "structure": {"origin_choice": 2, "cell": {"a": 5.017, "b": 6.195, "c": 5.105}, "sites": [["Y", "2a", 0.25, 0.25, 0.1559], ["Au", "2b", 0.25, 0.75, 0.1688], ["Au", "4e", 0.25, 0.5083, 0.6611]], "relaxed_in": "r²SCAN", "starting_structure": "a calculated one from the Materials Project"}, "values": {"formation_energy_by_the_RPA_in_eV_per_atom": -0.73, "cohesive_energy_by_the_RPA_in_eV_per_atom": 4.26}, "notes_on_the_results": {"notes": ["Formation energy by the RPA: −0.73 ± 0.03 eV per atom, from hcp Y (space group P6_3/mmc) and fcc Au (space group Fm-3m), whose energies were found beforehand. Solid Y and Au are as r²SCAN+rVV10 relaxed them.", "r²SCAN itself gives a formation energy of −0.759 eV per atom. From the RPA's forms of the elements, without the false moments that it gives metallic Y, it would give about −0.77.", "Cohesive energy by the RPA: 4.26 ± 0.11 eV per atom, from free atoms, without zero-point motion. For comparison, it gives 4.3 ± 0.3 for hcp Y and 3.29 for fcc Au, in eV per atom.", "r²SCAN itself gives a cohesive energy of 4.36 eV per atom. On the same structure as the RPA, exact exchange alone gives 1.6 eV per atom."], "on_the_method": {"uncertainty_of_the_calculation": {"formation energy": "0.03 eV per atom", "cohesive energy": "0.11 eV per atom"}}}, "run_times": {"this_calculation": ["Choice of k-meshes: 1 s on 4 vCPUs (AMD EPYC).", "VASP, r²SCAN ground state (8 atoms, 12×12×12 k-mesh): 19 min on 16 vCPUs (Intel Xeon).", "VASP, RPA@r²SCAN total energy with its ground state (8 atoms, 2×2×2 k-mesh, 460 eV cutoff, all bands, 307 eV response cutoff): 1.7 h on 32 vCPUs (AMD EPYC).", "VASP, RPA@r²SCAN total energy at reduced cutoffs with its ground state (8 atoms, 2×2×2 k-mesh, 380 eV cutoff, bands to 191 eV, 130 eV response cutoff): 9.5 min on 16 vCPUs (AMD EPYC).", "VASP, RPA@r²SCAN total energy at reduced cutoffs with its ground state, 2 runs (8 atoms, 380 eV cutoff, bands to 191 eV, 130 eV response cutoff): 20 min (24 k-points) and 57 min (48 k-points) on 32 vCPUs (AMD EPYC).", "Together these used 103 vCPU-hours."]}}